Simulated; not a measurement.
{"formula": "InAl3P4", "space_group": "P-43m", "property": "a dopant's or impurity's charge states, levels and formation energy", "of": {"defect": "interstitial Li"}, "series": ["Guests between the atoms in InAl3P4 (P-43m)", "Li between the atoms in different crystals"], "results": {"r²SCAN": {"method": {"name": "r²SCAN supercell at one k-point, searched from several starting structures in PBEsol, corrected for its size, and set against HSE06's band edges, with the energies of the states that are stable or nearly so from a larger supercell of 96 atoms", "program": "VASP 6.6.1 for the supercells and the alignment of the band edges, and our DFT code for the host's permittivities, gap in HSE06 and competing phases, with our own scripts for the search, the relaxations and the size correction", "known_error": "As it's run here, against 10 measured levels of interstitials (all in Si or Ge), this method was 0.08 eV off on average, or 7% of the gap (18% at worst), where guessing mid-gap is 27% off. Any that it didn't find in the gap (2) count as at its edge. That passed our mark. The tests of the method as it's run here weren't blind: the calculation, and our rules for which values count, were refined after results on those cases had been seen, though nothing was fitted to them. Formation energies were checked only for 8 interstitial 3d metals in Si, and were 0.43 eV (16%) from measured ones on average, and mostly too low.", "formation_energies": "They are VASP's, all shifted by under 0.01 eV, which is our DFT code's difference from it on single points at a charge of +1, each with its own elements. That is because VASP's PAW files here are lighter."}, "values": {"host_band_gap_in_HSE06_eV": 2.4, "stable_charges": [1, 0], "transition_levels": [{"charges": "+1/0", "rests_on": "a hydrogen-like model with r²SCAN's band mass", "above_valence_band_eV": 2.32, "below_conduction_band_eV": 0.08, "kind": "shallow donor"}], "formation_energy_with_fermi_level_at_valence_band_top_eV": {"+1": -0.78, "0": 1.54}, "formation_energy_with_fermi_level_in_mid_gap_eV": 0.42, "growth_for_these_energies": {"favours_the_defect": "most", "chemical_potentials_from_elements_at_0_K_eV": {"Li": -0.98}, "in_equilibrium_with": ["the phases into which the crystal would decompose, in its place", "elemental In", "solid InP from the Materials Project", "solid AlP from the Materials Project", "solid Li₃AlP₂ from our own calculations"]}}, "bader_charges": {"method": "Bader's partition of r²SCAN's density in our DFT code, on VASP's structures and spins, in units of e. They are usually much smaller than formal charges.", "by_the_cell's_charge": {"+1": {"guest": 0.86, "nearest_neighbours": [{"element": "In", "count": 2, "mean_charge": 0.92, "in_the_perfect_crystal": 0.95}, {"element": "Al", "count": 4, "mean_charge": 2.2, "in_the_perfect_crystal": 2.2}, {"element": "P", "count": 4, "mean_charge": -1.95, "in_the_perfect_crystal": -1.89}]}}}, "second_code": {"method": "Our DFT code repeated the stable states in r²SCAN as single points on VASP's structures and spins, with its own PAW files and its own energies of the elements. It then searched each for a lower electronic state, with the spin free and the atoms held. The structures, the band edges, any change in a larger supercell and any hydrogen-like estimate are taken from the first calculation, so those aren't checked.", "formation_energy_from_the_elements_in_mid_gap": {"VASP_eV": -0.55, "dft_eV": -0.56, "difference_as_percent": -0.7}, "search_by_charge": {"+1": "It found no state more than 0.05 eV lower."}}}, "HSE06": {"method": {"name": "HSE06 supercell at one k-point, with the atoms relaxed from where r²SCAN left them after a search in PBEsol, and corrected for its size, with r²SCAN's changes of energy in a larger supercell of 96 atoms", "program": "Our DFT code, after the semilocal runs in VASP 6.6.1, with our own scripts for the search, the relaxations and the size correction", "known_error": "As it's run here, against 9 measured levels of interstitials (all in Si or Ge), this method was 0.13 eV off on average, or 12% of the gap (28% at worst), where guessing mid-gap is 26% off. Any that it didn't find in the gap (2) count as at its edge. That missed our pass mark, since it lacked over a fifth of the levels. It gave no value for 1 more. The tests of the method as it's run here weren't blind: the calculation, and our rules for which values count, were refined after results on those cases had been seen, though nothing was fitted to them."}, "values": {"host_band_gap_eV": 2.4, "stable_charges": [1, 0], "transition_levels": [{"charges": "+1/0", "rests_on": "a hydrogen-like model with r²SCAN's band mass", "above_valence_band_eV": 2.32, "below_conduction_band_eV": 0.08, "kind": "shallow donor"}]}, "second_code": {"method": "For a random sample, VASP repeated this study in HSE06 with its own PAW files, from the same structures of r²SCAN's, which it relaxed. It shares the host's gap, the step from the supercell's k-point to the valence-band top, the permittivity and r²SCAN's changes in a larger supercell. It tried only the spins that r²SCAN had, and made no search for a lower state.", "formation_energy_from_the_elements_in_mid_gap": {"dft_eV": -0.52, "VASP_eV": -0.52, "difference_as_percent": 1.0}, "result": "Neither code has a settled deep level."}}, "DD-RSH-CAM": {"method": {"name": "DD-RSH-CAM supercell at one k-point, with the atoms relaxed from where r²SCAN left them after a search in PBEsol, and corrected for its size, with r²SCAN's changes of energy in a larger supercell of 96 atoms", "program": "Our DFT code, after the semilocal runs in VASP 6.6.1, with our own scripts for the search, the relaxations and the size correction", "known_error": "As it's run here, against 9 measured levels of interstitials (all in Si or Ge), this method was 0.23 eV off on average, or 20% of the gap (54% at worst), and mostly too high, where guessing mid-gap is 26% off. Any that it didn't find in the gap (2) count as at its edge. That missed our pass mark, since it lacked over a fifth of the levels. It gave no value for 1 more. The tests of the method as it's run here weren't blind: the calculation, and our rules for which values count, were refined after results on those cases had been seen, though nothing was fitted to them."}, "values": {"host_band_gap_eV": 2.55, "stable_charges": [1, 0], "transition_levels": [{"charges": "+1/0", "rests_on": "a hydrogen-like model with r²SCAN's band mass", "above_valence_band_eV": 2.47, "below_conduction_band_eV": 0.08, "kind": "shallow donor"}]}, "second_code": {"method": "For a random sample, VASP repeated this study in DD-RSH-CAM with its own PAW files, from the same structures of r²SCAN's, which it relaxed. It shares the host's gap, the step from the supercell's k-point to the valence-band top, the permittivity and r²SCAN's changes in a larger supercell. It tried only the spins that r²SCAN had, and made no search for a lower state.", "result": "Neither code has a settled deep level."}}}, "agreement": "The functionals r²SCAN, HSE06 and DD-RSH-CAM agree that this defect can turn positive (a donor level), and that it is stable at a charge of +1 and 0. A level counts here however deep it is, and needn't dope the crystal. The one level that can be compared is (+1/0): r²SCAN, HSE06 and DD-RSH-CAM make it shallow by the same hydrogen-like model, and differ by under 1% of the gap. These results aren't independent: the hybrids start from r²SCAN's structures and spins, or from each other's, and try no other charge, and r²SCAN takes HSE06's band edges.", "formation_energy_from_the_elements_in_mid_gap": {"about": "The guest comes from its element at 0 K, and any atom that it replaces returns to its own, so no compound limits their chemical potentials. The Fermi level is in the middle of HSE06's gap, and each method has its own lowest charge there. The elements have r²SCAN's structures and magnetic orders in each method, but for weak moments and moves worth under 0.05 eV, and any change that r²SCAN found in a larger supercell is added in each. Unless it's noted otherwise, the r²SCAN and rev-vdW-DF2 values are VASP's, shifted by our DFT code's difference from it on single points in r²SCAN. The HSE06 value comes from the same code and supercells as its levels, with no dispersion forces. The rev-vdW-DF2 value comes from single points in VASP on r²SCAN's structures and spins, at each charge within 0.5 eV of the lowest in r²SCAN. HSE06's and rev-vdW-DF2's formation energies haven't been checked against measurements.", "r²SCAN": {"program": "VASP, shifted towards our DFT code", "charge": 1, "energy_eV": -0.56}, "HSE06": {"program": "our DFT code", "charge": 1, "energy_eV": -0.52, "by_charge_with_fermi_level_at_valence_band_top_eV": {"+1": -1.72}}, "rev-vdW-DF2": {"program": "VASP, shifted towards our DFT code", "charge": 1, "energy_eV": -0.48}, "agreement": {"on_the_sign": "they agree", "spread_eV": 0.08, "spread_as_percent_of_the_mean_size": 15}}, "explaining_quantities": {"about": "These are for the first supercell, and the charges that came out stable, except those whose energy is only an estimate. Each functional relaxes from the last one's structure, and stops once it's predicted to gain under 8 meV more (16 in r²SCAN, after its first step), so distances may be a few hundredths of an Å off its own minimum, or still the last one's. One k-point can split bonds that should be equal, by as much as 6% for a soft centre in a narrow gap, and so a splitting of that size doesn't show a real distortion. A guest's move off its site may be false too. Orbitals are Kohn–Sham ones at the supercell's one k-point, which misses the band edges, and count from that functional's own valence-band top with no correction for the cell's charge, so they aren't transition levels. The nearest atoms needn't all be bonded.", "host_band_edges_on_r²SCAN's_structure_with_the_mean_potentials_aligned": {"r²SCAN": {"valence_band_top_eV": 0.0, "conduction_band_bottom_eV": 2.06}, "HSE06": {"valence_band_top_eV": -0.28, "conduction_band_bottom_eV": 2.12}}, "host_static_permittivity_in_r²SCAN_principal_values": [10.2, 10.2, 10.2], "r²SCAN": {"moments_and_shares": "within VASP's atomic spheres", "by_charge": {"+1": {"no_atom_moved_in_this_functional": true, "nearest_atoms_Å": {"P": [2.43, 2.45, 2.45, 2.46], "Al": [2.84, 2.84, 2.86, 2.87], "In": [2.88, 2.89]}, "largest_move_of_a_host_atom_Å": 0.1, "the_cell's_moment_μB": 0, "highest_filled_orbital": {"eV": -0.47, "percent_on_the_guest": 0}, "lowest_empty_orbital": {"eV": 2.36, "percent_on_the_guest": 0}}}}, "HSE06": {"moments_and_shares": "Hirshfeld's and Voronoi's, in our DFT code", "by_charge": {"+1": {"no_atom_moved_in_this_functional": true, "nearest_atoms_Å": {"P": [2.43, 2.44, 2.45, 2.45], "Al": [2.84, 2.84, 2.86, 2.87], "In": [2.89, 2.89]}, "largest_move_of_a_host_atom_Å": 0.1, "the_cell's_moment_μB": 0, "highest_filled_orbital": {"eV": -0.51, "percent_on_the_guest": 0}, "lowest_empty_orbital": {"eV": 2.74, "percent_on_the_guest": 2}}}}, "DD-RSH-CAM": {"moments_and_shares": "Hirshfeld's and Voronoi's, in our DFT code", "by_charge": {"+1": {"no_atom_moved_in_this_functional": true, "nearest_atoms_Å": {"P": [2.43, 2.45, 2.45, 2.46], "Al": [2.84, 2.84, 2.86, 2.87], "In": [2.88, 2.89]}, "largest_move_of_a_host_atom_Å": 0.1, "the_cell's_moment_μB": 0, "highest_filled_orbital": {"eV": -0.51, "percent_on_the_guest": 0}, "lowest_empty_orbital": {"eV": 2.89, "percent_on_the_guest": 2}}}}}, "structure": {"host": {"relaxed_in": "r²SCAN", "relaxed_by": "our DFT code", "cell": {"a": 5.579}, "sites": [["In", "1a", 0, 0, 0], ["Al", "3c", 0, 0.5, 0.5], ["P", "4e", 0.261, 0.261, 0.261]], "starting_structure": "an ordered model of a disordered alloy, made by putting other elements into a structure from the Materials Project or the Crystallography Open Database and relaxing it with the learned potential PET-OMat"}, "defect_in_r²SCAN": {"supercell_vectors_Å": [[-5.579, -5.579, 5.579], [-5.579, 5.579, 5.579], [-5.579, 0.0, -11.159]], "the_16_nearest_atoms_from_the_guest_by_charge_Å": {"+1": [["P", 1.33, -1.44, 1.44], ["P", -1.34, 1.46, 1.44], ["P", -1.34, -1.44, -1.46], ["P", 1.33, 1.46, -1.46], ["Al", 0.0, 0.01, 2.84], ["Al", 0.0, -2.84, -0.01], ["Al", 0.0, 2.86, -0.01], ["Al", 0.0, 0.01, -2.87], ["In", 2.88, 0.0, -0.02], ["In", -2.89, 0.0, -0.02], ["P", 1.34, 1.47, 4.12], ["P", -1.34, -1.46, 4.13], ["P", -1.34, -4.13, 1.46], ["P", 1.34, 4.14, 1.45], ["P", 1.34, -4.13, -1.48], ["P", -1.35, 4.14, -1.47]]}}}, "notes": {"on all the methods": ["Charges from +1 to −1 were calculated, in a supercell of 48 atoms whose images lie 9.7 Å apart. There, at one mean-value k-point, away from Γ, VASP relaxed 37 defect structures with PBEsol, and then, with r²SCAN, the best at each charge that the defect held. A relaxation stops, often at its first step in the second functional, once it is predicted to gain under 4 meV more in the first or 8 meV in the second (16 after its first step), and that gain is counted. One that runs out of steps may have up to 50 meV left. The size correction (after Kumagai and Oba) uses a static permittivity of 10.2. Of the structures in PBEsol, 24 began from random places, at a charge of +1. An earlier best structure at each such charge was also relaxed further in PBEsol, towards a tolerance of 0.2 meV. Where PBEsol left other forms near the best there, the lowest few were relaxed in r²SCAN too. That stage found no clearly lower state that is counted.", "Only its likeliest places and some random ones were calculated, so a lower one may have been missed.", "A guest that takes a host atom's site, and leaves that atom between the others, can count as this defect too, but the search often misses such forms. The values aren't compared with those of the two as separate defects, which may cost less.", "Only the nearest neighbours are listed, so longer bonds may be left out.", "Every value leaves out spin–orbit coupling, which in r²SCAN narrows the host's gap by 0.04 eV (2%).", "The host was relaxed with its symmetry kept. On a coarser k-mesh that both codes took, VASP's gap with the supercell's PAW files differs from our DFT code's in HSE06 by +0.001 eV (+0.1%), and in DD-RSH-CAM by +0.004 eV (+0.1%).", "DD-RSH-CAM's share of exact exchange comes from the electronic permittivity in r²SCAN, and wasn't made self-consistent. Fitted to the screening in the random-phase approximation on r²SCAN's bands, its inverse range is 1.23 Å⁻¹.", "The search can still miss a lower structure. In 91 settled defects of a random sample, twelve further random starting structures at each charge that they held lowered the least energy at some Fermi level by over 0.1 eV in 11, in r²SCAN's first supercell. The median of those falls was 0.4 eV (17% of the gap), and the largest 1.9 eV. Counting unstable charges too, 27 of 424 states fell by over 0.1 eV. This record's search had one more round than was tested there, and how often that still misses a structure wasn't measured.", "To scale any error here, 0.1 eV is 4.2% of this crystal's gap in HSE06. The tests and other runs of ours that the methods' notes cite mostly used earlier builds of the programs."], "on r²SCAN": ["Aligned by the mean electrostatic potential, HSE06's valence-band top lies 0.28 eV below r²SCAN's, and its conduction-band bottom 0.06 eV above r²SCAN's, whose gap is 2.06 eV with the supercell's settings. Unless it is said below, a deep level stays put while those edges move, so its depth changes by that edge's shift.", "With r²SCAN, VASP also relaxed the states that are stable or nearly so in a larger supercell, of 96 atoms whose images lie 13.7 Å apart, and corrected them likewise. That changed their energies by 0.00 eV at +1. The results include those changes, while the structures are the first cell's. Any other charge takes the change of the nearest one that was repeated. Counting from the valence-band top, the first cell alone gave (+1/0) shallow, about 0.078 eV from the conduction-band bottom by a hydrogen-like model.", "The level (+1/0) is shallow: no deeper state of its electron was found by a search that began in PBEsol, and a hydrogen-like model with a calculated band mass of 0.6 free-electron masses binds it by roughly 0.078 eV.", "At a charge of +1, it has 4 P at 2.45 Å, 4 Al at 2.84 to 2.87 Å and 2 In at 2.89 Å.", "These energies put the crystal 12 meV per atom above its competing phases of other formulas, which is within the functional's error, so it is taken as level with them, which narrows the chemical potentials' range or fixes them. From its element at 0 K, whatever else that would form, it costs 0.98 eV less.", "With the Fermi level less than 0.78 eV above the valence-band top its energy is below zero, so it would form until it had pushed the Fermi level back.", "HSE06 often makes so wide a gap too narrow, by a few tenths of an eV or, in the widest, by over 2 eV, so levels may lie further from one edge or both than is given, and one just inside the true gap may be missed. The edges' error also passes into the formation energies of charged states, and of those with a shallow or localised carrier.", "The chemical potentials rest on energies at 0 K in r²SCAN, by our DFT code, of the elements, the host and any competing phases, each relaxed within its symmetry and searched for lower magnetic states in small cells. Those phases were picked from lists of known and predicted crystals by earlier calculations and learned potentials' estimates, so one may have been missed. Unmeasured cells that seem to be only the host with a little of the guest weren't counted.", "The potentials depend on a compound of which our lists have no measured structure. If it isn't really so stable, the defect would usually cost less."], "on HSE06": ["Our DFT code then relaxed the perfect cell and two of the defect's structures in HSE06, on the same lattice. The perfect cell's atoms moved by up to 0.01 Å, which gained 0.00 eV, and the defect's structures were given the same moves beforehand. The valence-band top and the gap of 2.40 eV are HSE06's by our DFT code for the crystal's own cell, whose atoms were relaxed likewise, but on a k-mesh and with its symmetry kept. That hardly changed the gap.", "At each structure's end our DFT code searched for a lower electronic state, with the net spin free. The atoms were held in that search, so it can miss a state that is lower only once they have moved. For the states that count it found none more than 0.03 eV lower.", "With r²SCAN, VASP also relaxed the states that are stable or nearly so in a larger supercell, of 96 atoms whose images lie 13.7 Å apart, and corrected them likewise. That changed their energies by 0.00 eV at +1. HSE06 wasn't run in that cell, and its energies at those charges are given the same changes. Any other charge takes the change of the nearest one that was repeated.", "As the Fermi level rises through the gap, the defect's charge goes from +1 to 0. (+1/0) is shallow: no deeper state of its electron was found, and a hydrogen-like model with a calculated band mass of 0.6 free-electron masses binds it by roughly 0.078 eV. No negative state was found to be stable in the gap.", "Counting from the valence-band top, the study from r²SCAN's energies, in the same gap, has (+1/0) shallow, about 0.078 eV from the conduction-band bottom by a hydrogen-like model.", "At a charge of +1, it has 4 P at 2.44 Å, 4 Al at 2.84 to 2.87 Å and 2 In at 2.89 Å.", "In HSE06 some of the charge is in a band at a charge of 0, so that state is left out.", "The defect's own relaxation in HSE06 gained 0.00 eV at +1.", "These further numbers aren't settled. A state at a charge of 0 isn't counted, since some of the charge is in a band. If it is counted, then by HSE06's own states, at +1 and 0, (+1/0) lies 0.05 eV inside the conduction band. The energy of so spread an electron depends on the cell. At its one k-point, the perfect crystal's lowest empty level lies 0.42 eV above the conduction-band bottom, and the electron gains up to 0.13 eV by exchange with itself.", "A shallow level's depth isn't the hybrid's own, since the model takes the mass and permittivity that the study in r²SCAN used. HSE06 often makes so wide a gap too narrow, by a few tenths of an eV or, in the widest, by over 2 eV, so levels may lie further from one edge or both than is given, and one just inside the true gap may be missed."], "on DD-RSH-CAM": ["Our DFT code then relaxed the perfect cell and two of the defect's structures in DD-RSH-CAM, on the same lattice. The perfect cell's atoms hardly moved. The valence-band top and the gap of 2.55 eV are DD-RSH-CAM's by our DFT code for the crystal's own cell, whose atoms were relaxed likewise, but on a k-mesh and with its symmetry kept. That hardly changed the gap. DD-RSH-CAM's share of exact exchange falls from 100% at short range to 13% at long range, which is the inverse of the crystal's electronic permittivity, and is half way between at 0.4 Å.", "At each structure's end our DFT code searched for a lower electronic state, with the net spin free. The atoms were held in that search, so it can miss a state that is lower only once they have moved. For the states that count it found none more than 0.03 eV lower.", "With r²SCAN, VASP also relaxed the states that are stable or nearly so in a larger supercell, of 96 atoms whose images lie 13.7 Å apart, and corrected them likewise. That changed their energies by 0.00 eV at +1. DD-RSH-CAM wasn't run in that cell, and its energies at those charges are given the same changes. Any other charge takes the change of the nearest one that was repeated.", "As the Fermi level rises through the gap, the defect's charge goes from +1 to 0. (+1/0) is shallow: no deeper state of its electron was found, and a hydrogen-like model with a calculated band mass of 0.6 free-electron masses binds it by roughly 0.078 eV. No negative state was found to be stable in the gap.", "Counting from the valence-band top, the study from r²SCAN's energies, in HSE06's gap of 2.4 eV, has (+1/0) shallow, about 0.078 eV from the conduction-band bottom by a hydrogen-like model.", "At a charge of +1, it has 4 P at 2.45 Å, 4 Al at 2.84 to 2.87 Å and 2 In at 2.89 Å.", "In DD-RSH-CAM some of the charge is in a band at a charge of 0, so that state is left out.", "The defect's own relaxation in DD-RSH-CAM gained 0.00 eV at +1.", "These further numbers aren't settled. A state at a charge of 0 isn't counted, since some of the charge is in a band. If it is counted, then by DD-RSH-CAM's own states, at +1 and 0, (+1/0) lies 0.05 eV below the conduction-band bottom. The energy of so spread an electron depends on the cell. At its one k-point, the perfect crystal's lowest empty level lies 0.43 eV above the conduction-band bottom, and the electron gains up to 0.23 eV by exchange with itself.", "A shallow level's depth isn't the hybrid's own, since the model takes the mass and permittivity that the study in r²SCAN used."]}, "run_times": ["HSE06 single point, with a search for lower states, in our DFT code (48 atoms): 54 s on 8 vCPUs (AMD EPYC).", "HSE06 relaxation, with a search for lower states, in our DFT code, 3 runs (48 to 49 atoms): 34 to 149 s each on 8 vCPUs (AMD EPYC).", "HSE06 band edges of the host in our DFT code, 2 runs (8 atoms): 5 to 9 s each on 16 vCPUs (AMD EPYC).", "HSE06 relaxation of the host's own cell in our DFT code (8 atoms): 13 s on 8 vCPUs (AMD EPYC).", "DD-RSH-CAM single point, with a search for lower states, in our DFT code (48 atoms): 67 s on 8 vCPUs (AMD EPYC).", "DD-RSH-CAM relaxation, with a search for lower states, in our DFT code, 3 runs (48 to 49 atoms): 33 to 165 s each on 8 vCPUs (AMD EPYC, Intel Xeon).", "DD-RSH-CAM band edges of the host in our DFT code, 2 runs (8 atoms): 6 to 10 s each on 16 vCPUs (AMD EPYC).", "DD-RSH-CAM relaxation of the host's own cell in our DFT code (8 atoms): 36 s on 8 vCPUs (Intel Xeon).", "HSE06 single point of a reference in our DFT code (1 atoms): 7 s on 8 vCPUs (AMD EPYC).", "r²SCAN single point, with a search for lower states, in our DFT code, 2 runs (48 to 49 atoms): 22 to 30 s each on 8 vCPUs (AMD EPYC).", "r²SCAN single point of a reference in our DFT code (1 atoms): 4 s on 8 vCPUs (AMD EPYC)."]}